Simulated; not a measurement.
{"series": "The ions of GeMeₙ(NH2)2, in the gas", "what_changes": "the number of Me ligands, n", "about": "These values are gathered from the members' own records, and the series may have further members that aren't given here. A pair of members is compared in the methods that have both. The methods disagree on it if two put it in opposite orders, each by more than any stated margin, and it's otherwise too close to tell if one is within that margin. Signs are counted likewise. A percentage is null where the mean size is within the margin. Agreement between methods doesn't show that they're right.", "quantities": [{"quantity": "the vertical ionisation energy, in eV", "methods_and_checks": ["Single points in PySCF, in a triple-zeta basis with diffuse functions (quadruple zeta for CCSD(T)), on ωB97X-D3(BJ) structures, with a shared spin–orbit shift and, unless the value is vertical, zero-point energy. A member may never have been made. The check that follows covers only the members that are marked as within it. On 58 measured vertical ionisation energies of main-group molecules (all closed-shell, and mostly halides, hydrides and organics), ωB97M-V is off by a mean of 0.14 eV (1.3%), which passes the limit of 3% that was set beforehand, as do its trends."], "members": [{"member": "Ge(NH2)2", "note": "In ωB97M-V, Ge(NH2)2⁺ at the neutral's structure slid away from the electronic state that it started in.", "ωB97M-V": 9.28, "PBE0-D3(BJ)": 9.03, "r²SCAN-D4": 8.9, "B2GP-PLYP-D3(BJ)": 9.24, "CCSD(T)": 9.42}, {"member": "GeMe(NH2)2", "ωB97M-V": 7.05, "PBE0-D3(BJ)": 7.01, "r²SCAN-D4": 6.96, "B2GP-PLYP-D3(BJ)": 6.96, "CCSD(T)": 6.98}, {"member": "GeMe2(NH2)2", "ωB97M-V": 8.92, "PBE0-D3(BJ)": 8.56, "r²SCAN-D4": 8.37, "B2GP-PLYP-D3(BJ)": 8.81, "CCSD(T)": 8.93}], "agreement": {"margin": 0.05, "all methods": {"on_each_member's_sign": {"agree": 3, "disagree": 0}, "on_each_pair's_order": {"agree": 3, "disagree": 0}}, "PBE0-D3(BJ) against ωB97M-V": {"on_each_member's_sign": {"agree": 3, "disagree": 0}, "on_each_pair's_order": {"agree": 3, "disagree": 0}, "mean_difference": -0.217, "mean_absolute_difference_as_percent_of_the_mean_size": 2.6, "mean_absolute_difference_in_changes_between_members_as_percent_of_their_mean_size": 14.3}, "r²SCAN-D4 against ωB97M-V": {"on_each_member's_sign": {"agree": 3, "disagree": 0}, "on_each_pair's_order": {"agree": 3, "disagree": 0}, "mean_difference": -0.34, "mean_absolute_difference_as_percent_of_the_mean_size": 4.0, "mean_absolute_difference_in_changes_between_members_as_percent_of_their_mean_size": 20.6}, "B2GP-PLYP-D3(BJ) against ωB97M-V": {"on_each_member's_sign": {"agree": 3, "disagree": 0}, "on_each_pair's_order": {"agree": 3, "disagree": 0}, "mean_difference": -0.08, "mean_absolute_difference_as_percent_of_the_mean_size": 1.0, "mean_absolute_difference_in_changes_between_members_as_percent_of_their_mean_size": 3.1}, "CCSD(T) against ωB97M-V": {"on_each_member's_sign": {"agree": 3, "disagree": 0}, "on_each_pair's_order": {"agree": 3, "disagree": 0}, "mean_difference": 0.0267, "mean_absolute_difference_as_percent_of_the_mean_size": 0.9, "mean_absolute_difference_in_changes_between_members_as_percent_of_their_mean_size": 9.4}}}, {"quantity": "the adiabatic ionisation energy, in eV", "methods_and_checks": ["Single points in PySCF, in a triple-zeta basis with diffuse functions (quadruple zeta for CCSD(T)), on ωB97X-D3(BJ) structures, with a shared spin–orbit shift and, unless the value is vertical, zero-point energy. A member may never have been made. Each ion has the lowest form that any start reached. Other isomers weren't searched for, and may lie lower. The check that follows covers only the members that are marked as within it. On 34 measured adiabatic ionisation energies of main-group molecules (mostly small hydrides, halides and alkyls, and none of Ga, In, Sn or Zn), ωB97M-V is off by a mean of 0.16 eV (1.6%), which passes the limit of 3% that was set beforehand, as do its trends."], "members": [{"member": "Ge(NH2)2", "ωB97M-V": 8.68, "PBE0-D3(BJ)": 8.54, "r²SCAN-D4": 8.49, "B2GP-PLYP-D3(BJ)": 8.64, "CCSD(T)": 8.73}, {"member": "GeMe(NH2)2", "ωB97M-V": 5.85, "PBE0-D3(BJ)": 5.89, "r²SCAN-D4": 6.0, "B2GP-PLYP-D3(BJ)": 5.83, "CCSD(T)": 5.86}, {"member": "GeMe2(NH2)2", "ωB97M-V": 8.23, "PBE0-D3(BJ)": 7.97, "r²SCAN-D4": 7.84, "B2GP-PLYP-D3(BJ)": 8.18, "CCSD(T)": 8.33}], "agreement": {"margin": 0.05, "all methods": {"on_each_member's_sign": {"agree": 3, "disagree": 0}, "on_each_pair's_order": {"agree": 3, "disagree": 0}}, "PBE0-D3(BJ) against ωB97M-V": {"on_each_member's_sign": {"agree": 3, "disagree": 0}, "on_each_pair's_order": {"agree": 3, "disagree": 0}, "mean_difference": -0.12, "mean_absolute_difference_as_percent_of_the_mean_size": 1.9, "mean_absolute_difference_in_changes_between_members_as_percent_of_their_mean_size": 10.6}, "r²SCAN-D4 against ωB97M-V": {"on_each_member's_sign": {"agree": 3, "disagree": 0}, "on_each_pair's_order": {"agree": 3, "disagree": 0}, "mean_difference": -0.143, "mean_absolute_difference_as_percent_of_the_mean_size": 3.2, "mean_absolute_difference_in_changes_between_members_as_percent_of_their_mean_size": 19.1}, "B2GP-PLYP-D3(BJ) against ωB97M-V": {"on_each_member's_sign": {"agree": 3, "disagree": 0}, "on_each_pair's_order": {"agree": 3, "disagree": 0}, "mean_difference": -0.0367, "mean_absolute_difference_as_percent_of_the_mean_size": 0.5, "mean_absolute_difference_in_changes_between_members_as_percent_of_their_mean_size": 1.1}, "CCSD(T) against ωB97M-V": {"on_each_member's_sign": {"agree": 3, "disagree": 0}, "on_each_pair's_order": {"agree": 3, "disagree": 0}, "mean_difference": 0.0533, "mean_absolute_difference_as_percent_of_the_mean_size": 0.7, "mean_absolute_difference_in_changes_between_members_as_percent_of_their_mean_size": 3.2}}}, {"quantity": "the peak of the total cross section for ionisation by electrons, in Å²", "methods_and_checks": ["The binary-encounter-Bethe (BEB) model, on PySCF's Hartree–Fock orbitals with its threshold moved to DFT's ionisation energy, or on G₀W₀'s levels from ωB97X-D3(BJ). Both have core potentials beyond Ne. On 13 measured peak cross sections of main-group molecules (etchants, CO2 and halides of Si, Ga, Ge and Sn), BEB on Hartree–Fock's levels is off by a mean of 1.54 Å² (20.6%), and it misses the limits that were set beforehand (20% in values, 50% in their differences, and 85% of those with the right sign). On those 13, BEB on G₀W₀'s levels is off by 22.7%, and misses the limits too. On 7 more (alcohols, oxides of nitrogen and C2H2), which are too few to judge, the two are off by 12.5% and 20.6%, or 16.1% and 19.5% with a rough value for SiMe4."], "members": [{"member": "Ge(NH2)2", "BEB on Hartree–Fock's levels": 8.67, "BEB on G₀W₀'s levels": 9.56}, {"member": "GeMe(NH2)2", "BEB on Hartree–Fock's levels": 11.6, "BEB on G₀W₀'s levels": 12.9}, {"member": "GeMe2(NH2)2", "BEB on Hartree–Fock's levels": 14.2, "BEB on G₀W₀'s levels": 15.7}], "agreement": {"BEB on G₀W₀'s levels against BEB on Hartree–Fock's levels": {"on_each_member's_sign": {"agree": 3, "disagree": 0}, "on_each_pair's_order": {"agree": 3, "disagree": 0}, "mean_difference": 1.23, "mean_absolute_difference_as_percent_of_the_mean_size": 10.7, "mean_absolute_difference_in_changes_between_members_as_percent_of_their_mean_size": 11.0}}}, {"quantity": "the mean static electronic polarisability, in Å³", "methods_and_checks": ["ωB97M-V without its VV10 term, in PySCF, with all electrons in x2c-TZVPPall and diffuse functions. The polarisability is the electronic part alone, from the dipole in small static fields. The check that follows covers only the members that are marked as within it. On 16 measured polarisabilities (of hydrides, halides, three metallocenes and OsO4), ωB97M-V is off by a mean of 0.31 Å³ (3.6%), which passes the limit of 6% that was set beforehand, as do its trends."], "members": [{"member": "Ge(NH2)2", "ωB97M-V": 7.87}, {"member": "GeMe(NH2)2", "ωB97M-V": 10.4}, {"member": "GeMe2(NH2)2", "ωB97M-V": 11.1}]}]}